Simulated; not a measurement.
{"formula": "NiP2O7", "space_group": "P2_1", "property": "band gap under pressure", "method": {"name": "r²SCAN+U (U = 2.4 eV on Ni), from cells of slightly less and more volume with the shape and atoms relaxed, at 0 K", "program": "dft", "known_error": "In our tests of r²SCAN on nine mostly stiff crystals without moments, the gap's dE/d ln V was on average 1.0 eV from the measured one and its dE/dP 7 meV per GPa, though a soft crystal's error per GPa can be many times that."}, "notes": ["The remaining notes are on the crystal's structure and ground state.", "In a compound of low-spin Fe, Co or Ni without moments, the gap in r²SCAN+U can be too wide as well as too narrow."], "caution": "The crystal's structure or ground state is in some doubt; see the notes after the results.", "values": {"gap_slope_with_pressure_meV_per_GPa": 51.8, "gap_slope_with_log_volume_eV": -4.29, "least_direct_gap_slope_with_log_volume_eV": -4.36, "hydrostatic_bulk_modulus_GPa": 82.9}, "structure": {"cell": {"a": 4.621, "b": 7.582, "c": 6.729, "beta": 105.83}, "sites": [["Ni", "2a", 0.2213, 0, 0.2282], ["P", "2a", 0.2255, 0.7323, 0.6005], ["P", "2a", 0.3892, 0.3213, 0.008], ["O", "2a", -0.0584, 0.6932, 0.6678], ["O", "2a", 0.1497, 0.4623, 0.9625], ["O", "2a", 0.1103, 0.8353, 0.4013], ["O", "2a", 0.2825, 0.1308, 0.0108], ["O", "2a", 0.4238, 0.8679, 0.7619], ["O", "2a", 0.4122, 0.5672, 0.5885], ["O", "2a", 0.4019, 0.8119, 0.1335]], "relaxed_in": "r²SCAN+U (U = 2.4 eV on Ni)", "starting_structure": "a calculated one from the Alexandria database"}, "ground_state": {"method": "r²SCAN+U", "program": "dft", "energy_above_hull_meV_per_atom": 193, "band_gap_eV": 0.95, "magnetic_order": "none"}, "notes_on_the_results": {"notes": ["With 2% less and more volume (steps of 0.02 in ln V), and the shape and atoms relaxed, the pressure changes by +1.72 and −1.60 GPa, which is a bulk modulus of 82.9 GPa. Each 1% of volume changes a by 0.26%, b by 0.45% and c by 0.17%, and the angles too.", "The r²SCAN+U gap changes by +83 meV when squeezed and by −89 meV when stretched, so dE/d ln V is −4.29 eV and dE/dP is 51.8 meV per GPa.", "The least direct gap changes by +85 meV when squeezed and by −89 meV when stretched, so its dE/d ln V is −4.36 eV and its dE/dP is 52.6 meV per GPa.", "The remaining notes are on the crystal's structure and ground state.", "The crystal's relaxation moved far from the starting structure."]}, "run_times": {"this_property": ["r²SCAN+U relaxation in a fixed cell, 7 runs (20 atoms, 192 k-points): from 18 s (1 step) to 41 s (6 steps) on 16 vCPUs (AMD EPYC), summing to 3.8 min.", "r²SCAN+U single point with band energies, 3 runs (20 atoms, 192 k-points): from 18 s (bands at 71 k-points) to 20 s (bands at 77 k-points) on 16 vCPUs (AMD EPYC), summing to 56 s.", "Together these used 75 vCPU-minutes."]}}